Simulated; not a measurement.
{"formula": "Mg2AuAlSe4", "space_group": "I-42m", "property": "band gap under pressure", "method": {"name": "r²SCAN+rVV10, from cells of slightly less and more volume with the shape and atoms relaxed, at 0 K", "program": "dft", "known_error": "In our tests of r²SCAN on nine mostly stiff crystals without moments, the gap's dE/d ln V was on average 1.0 eV from the measured one and its dE/dP 7 meV per GPa, though a soft crystal's error per GPa can be many times that."}, "notes": ["The slopes leave out spin–orbit coupling, which can change them.", "The remaining notes are on the crystal's structure and ground state.", "The gap in r²SCAN+rVV10 is typically 20 to 30% too narrow, by our tests."], "caution": "Some of these results are doubtful; see the notes after them.", "structure": {"cell": {"a": 5.92, "c": 11.374}, "sites": [["Mg", "4d", 0, 0.5, 0.25], ["Au", "2a", 0, 0, 0], ["Al", "2b", 0, 0, 0.5], ["Se", "8i", 0.2324, 0.2324, 0.3783]], "relaxed_in": "r²SCAN+rVV10", "starting_structure": "a calculated one from the Alexandria database"}, "values": {"gap_slope_with_pressure_meV_per_GPa": 68.9, "gap_slope_with_log_volume_eV": -4.09, "least_direct_gap_slope_with_log_volume_eV": -4.04, "hydrostatic_bulk_modulus_GPa": 59.3}, "ground_state": {"method": "r²SCAN+rVV10", "program": "dft", "energy_above_hull_meV_per_atom": 74, "band_gap_eV": 1.68, "band_gap_with_spin_orbit_eV": 1.61, "magnetic_order": "none"}, "notes_on_the_results": {"notes": ["With 2% less and more volume (steps of 0.02 in ln V), and the shape and atoms relaxed, the pressure changes by +1.24 and −1.13 GPa, which is a bulk modulus of 59.3 GPa. Each 1% of volume changes a by 0.31% and c by 0.37%.", "The r²SCAN+rVV10 gap changes by +83 meV when squeezed and by −81 meV when stretched, so dE/d ln V is −4.09 eV and dE/dP is 68.9 meV per GPa.", "The least direct gap changes by +82 meV when squeezed and by −80 meV when stretched, so its dE/d ln V is −4.04 eV and its dE/dP is 68.1 meV per GPa.", "Its elastic constants didn't settle whether the structure is mechanically stable, and these results are for it with its symmetry kept."]}, "run_times": {"this_property": ["r²SCAN+rVV10 relaxation in a fixed cell, 5 runs (8 atoms, 200 k-points): from 8 s (1 step) to 12 s (3 steps) on 16 vCPUs (AMD EPYC), summing to 47 s.", "r²SCAN+rVV10 single point with band energies, 3 runs (8 atoms, 75 k-points, bands at 38 k-points): 11 to 12 s each on 4 vCPUs (AMD EPYC), summing to 35 s.", "Together these used 15 vCPU-minutes."]}}